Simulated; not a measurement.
{"formula": "TaSb3S8", "space_group": "R-3m", "property": "lattice thermal conductivity", "of": {"temperature_K": 600}, "method": {"name": "the phonons' Boltzmann equation with three-phonon, four-phonon and isotope scattering but none by electrons, and wave-like tunnelling between branches, on forces from r²SCAN+rVV10", "program": "The DFT code, phono3py 4.13 and FourPhonon 1.3, with our own scripts for the force constants", "known_error": "In our tests near 300 K, some in PBEsol, crystals that were too anharmonic for this method or had imaginary modes came out at 0.3 to 4 times the measured value."}, "notes": ["The crystal is taken as perfectly ordered, and any mixing of its elements on one kind of site, as in a solid solution, would usually lower the conductivity, and greatly if their masses differ widely.", "An element's sites are numbered in the order in which the structure lists them.", "The supercells' electrons are smeared by 0.2 eV, which weakens any anomaly that comes from the Fermi surface.", "Wavevectors q are in the reciprocal axes of the conventional cell.", "The values leave out spin–orbit coupling."], "caution": "Some of these results are doubtful; see the notes after them.", "structure": {"cell": {"a": 7.429, "c": 17.785}, "sites": [["Ta", "3a", 0, 0, 0], ["Sb", "9e", 0.5, 0, 0], ["S", "6c", 0, 0, 0.2465], ["S", "18h", 0.1561, 0.8439, 0.0798]], "relaxed_in": "r²SCAN+rVV10", "starting_structure": "a calculated one from the Alexandria database"}, "values": {"conductivity_W_per_m_K": null}, "ground_state": {"method": "r²SCAN+rVV10", "program": "dft", "energy_above_hull_meV_per_atom": 50, "magnetic_order": "none"}, "notes_on_the_results": {"notes": ["The conductivity isn't settled, since at 600 K the calculated widths of its phonons are on average 9.1% of their frequencies, and we trust this perturbation theory only up to 8%. The fitted force constants give no imaginary phonon.", "The solution itself came to 1.76 W/(m K), as a mean over directions. That and the figures below may be far off, and count as no values. In our tests, crystals that were too anharmonic mostly came out at 0.4 to 0.9 times their measured conductivities, but CuI at 4 times. The force constants were fitted to the forces in 90 randomly displaced supercells, without the long-range forces of Born charges, which need a gap.", "By direction, the solution came to 2.37 W/(m K) in the plane of a and b, and 0.54 along c. Across weak bonds the value is the least sure: in three layered crystals, other random supercells moved it by 11 to 24%, and the ratio of the best direction to the worst by up to 37%.", "In r²SCAN+rVV10 the crystal has no gap, or one of under 0.1 eV. Heat that electrons carry, which is most of a good metal's, is left out, and so is their scattering of phonons. In our test, InAs, InSb and black phosphorus, whose calculated gaps are under 0.1 eV, came within 13% of their measured conductivities. Cu, TiC and θ-TaN came within 15% of the lattice's part in published calculations that have that scattering, but W was 4 times as high. Al was about 2 to 3.5 times as high as published even without it. TiN, HfN, TaC and NbC, which were checked for their high values, were 4 to 9 times as high as published lattice parts.", "The heat capacity is 1.72 MJ/(m³ K). In displacements as large as classical thermal motion's, the cubic forces are 25% of the harmonic ones. The strongest bonds set that figure, which says little of a loosely held atom. Over all the modes, most of which carry little heat, the phonons' widths are on average 9.1% of their frequencies. Four-phonon collisions make 16% of the scattering of those that carry the heat.", "Half of the heat is carried by phonons below 34 cm⁻¹, and nine tenths below 96, in a spectrum that reaches 355 and whose widest gap runs from 321 to 348. Half is carried by free paths of over 19 nm, in modes that hold 0.96% of the heat capacity. Half is carried by phonons that are faster than 2.7 km/s, and half by those that live longer than 8.5 ps. These medians follow whichever modes still carry the heat, so more scattering can raise them. Those figures are of the mean over directions. In the worst one, half of the heat is carried by modes that hold 0.10% of the heat capacity, and the carriers' velocities have a median component that way of 1.4 km/s, and their lifetimes a median of 17 ps. In the best, those are 0.59%, 2.5 km/s and 7.3 ps.", "By frequency, in steps of 20 cm⁻¹ from zero, the shares of the heat are 16, 44, 13, 8, 9, 3 and 2%, with 4% above 140. By branch, counted from the lowest at each wavevector, the first 6 carry 19, 26, 21, 5, 1 and 8%, and the other 30 together 19%.", "These are the 8 modes with the largest shares of the heat on this mesh of 729 wavevectors, each with its number of equivalent wavevectors, its frequency, speed and lifetime, and their joint share: branch 3 at q = (1/9, 0, 0), ×6, 29 cm⁻¹, 5.0 km/s, 18 ps, 6.2%; branch 3 at q = (0, 1/9, 1/3), ×6, 30 cm⁻¹, 4.6 km/s, 18 ps, 5.1%; branch 3 at q = (1/9, 0, 1/3), ×6, 31 cm⁻¹, 4.7 km/s, 15 ps, 4.3%; branch 2 at q = (1/9, 0, 0), ×6, 17 cm⁻¹, 3.0 km/s, 28 ps, 3.5%; branch 2 at q = (1/9, 0, 1/3), ×6, 18 cm⁻¹, 2.7 km/s, 26 ps, 2.5%; branch 2 at q = (0, 1/9, 1/3), ×6, 20 cm⁻¹, 2.7 km/s, 19 ps, 1.9%; branch 2 at q = (1/9, 1/9, 1/3), ×12, 30 cm⁻¹, 2.8 km/s, 9.4 ps, 1.6%; branch 3 at q = (0, 0, 1/3), ×2, 15 cm⁻¹, 2.4 km/s, 48 ps, 1.5%. The modes nearest Γ also stand for the longer waves that the mesh misses, so their shares, and those of the lowest frequencies, depend on the mesh. The four-phonon rates are sampled at random, so the lifetime and share of a mode that is scattered mostly that way can be far off.", "It would be 18% higher without four-phonon scattering, the same with one isotope of each element, and 2% lower by relaxation times, which treat every collision as resisting the flow. Tunnelling between modes gives 17% of it, or 0.30 W/(m K), which is left out of the shares of the heat above. Our own correction for the longest sound waves, which phono3py's mesh samples poorly, gives 10% of the conductivity. In grains of 100 nm, whose walls scatter every phonon, it is 1.42 W/(m K), or 81% as much. That includes 0.30 W/(m K) of tunnelling, which was calculated again with the walls' scattering added to the modes' widths. Of the heat in those grains, tunnelling aside, half is carried below 39 cm⁻¹ and nine tenths below 106, and the lowest three branches carry 59%. With tunnelling, the conductivity within such a grain is 1.93 W/(m K) along a, 1.93 along b and 0.40 along c. Tunnelling isn't calculated again for the mean values without four-phonon scattering and with one isotope of each element, but is held at 0.30 W/(m K).", "By the fitted force constants, the lowest optical mode at Γ is 47 cm⁻¹, moving the atoms mostly along c, with 65% of its kinetic energy on Ta and 26% on Sb; and the lowest mode of the waves that double the cell, at q = (0, 0, 3/2), is 22 cm⁻¹, moving the atoms mostly perpendicular to c, with 47% of its kinetic energy on Sb, 29% on S (22% on S2) and 24% on Ta. Under 40 cm⁻¹ the fit can be off by tens of cm⁻¹, and can hide a weak instability. A mode can be low because its atoms are heavy, so these shares needn't show which atom is held most loosely.", "At 600 K its phonons are strongly damped. Heat then also shifts their frequencies, which is left out, and can change the value by a third or more.", "A separate calculation of its harmonic spectrum, by frozen waves, found no imaginary mode at its own wavevectors."]}, "run_times": {"this_property": ["Drawing of randomly displaced supercells: 3 s on 4 vCPUs (Intel Xeon).", "r²SCAN+rVV10 single point, 94 runs: from 16 s (48 atoms, 16 k-points) to 56 s (60 atoms, 36 k-points) on 16 vCPUs (AMD EPYC), summing to 41 min.", "phono3py and FourPhonon, phonon Boltzmann transport with three-phonon scattering and randomly sampled four-phonon processes, after a fit of force constants to given forces (12 atoms, 729 three-phonon q-points): 2.6 min on 16 vCPUs (Intel Xeon).", "Together these used 12 vCPU-hours."]}}